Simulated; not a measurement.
{"formula": "Ce2O2BrCl", "space_group": "P4mm", "property": "magnetic ground state among collinear orders", "method": {"name": "r²SCAN+U (U = 1 eV on Ce)", "program": "dft", "known_error": "On oxides and halides of Ce and uranium we have tested it on only two measured magnets, which are too few to give its error."}, "notes": ["The moments are spins alone, and a site's is that within a sphere whose radius is about 0.4 of its atom's shortest bond.", "A label such as Ce1 counts that element's sites, in the structure's order.", "In our tests on UO₂, CeO₂ and CeF₃, the gap in r²SCAN+U was about 1 to 3 eV too narrow (against the measured gaps in Chen and Kaltsoyannis, J. Phys. Chem. C 126, 11426, 2022; Lukens et al., Chemical Science, 2023; and Itoh et al., Journal of Luminescence, 2009)."], "caution": "Some of these results are doubtful; see the notes after them.", "values": {"magnetic_order": "ferromagnetic", "kind_of_order_is_decided_in_this_method": false, "net_moment_μB_per_formula_unit": 2.0, "magnetisation_T": 0.19, "site_moments_μB": {"Ce1": 0.94, "Ce2": 0.94}, "list_of_orders": [{"order": "parallel spins", "energy_meV_per_magnetic_atom": 0}, {"order": "spins opposed in none of the Ce1–Ce2 pairs at 3.75 Å, all at 5.67 Å, none of the Ce1–Ce1 pairs at 5.78 Å and all at 7.27 Å", "energy_meV_per_magnetic_atom": 0.1}, {"order": "spins opposed in half of the Ce1–Ce2 pairs at 3.75 Å, half at 5.67 Å, all of the Ce1–Ce1 pairs at 5.78 Å and none at 7.27 Å", "energy_meV_per_magnetic_atom": 0.4}, {"order": "spins opposed in all of the Ce1–Ce2 pairs at 3.75 Å, none at 5.67 Å, none of the Ce1–Ce1 pairs at 5.78 Å and all at 7.27 Å", "energy_meV_per_magnetic_atom": 0.7}]}, "structure": {"cell": {"a": 4.086, "c": 7.271}, "sites": [["Ce", "1a", 0, 0, 0], ["Ce", "1b", 0.5, 0.5, 0.3287], ["O", "2c", 0.5, 0, 0.1668], ["Br", "1a", 0, 0, 0.5403], ["Cl", "1b", 0.5, 0.5, 0.8181]], "relaxed_in": "r²SCAN+U (U = 1 eV on Ce)", "starting_structure": "a calculated one from the Open Quantum Materials Database"}, "ground_state": {"method": "r²SCAN+U", "program": "dft", "energy_above_hull_meV_per_atom": 5}, "notes_on_the_results": {"notes": ["By their coarse meshes of k-points, the list's energies can be several meV off.", "The lowest orders that were compared lie within 1 meV per magnetic atom of each other, so in this method the crystal would order only below about 10 K, if at all, unless other pairs of spins couple more strongly.", "The magnetic order is undecided, since the lowest states are too close to rank with confidence. One of them has opposed spins and no net moment, and the values are for another.", "This is the lowest state found from 11 collinear starts. The list's distances and energies, per Ce, are from rougher runs with fewer k-points, on the structure relaxed from parallel spins. With the full k-points, and relaxed only where that promised a gain, the best other state lies 0.1 meV per Ce higher. The gap depends on the order: in r²SCAN+U and on the same k-points, another state, with opposed spins and no net moment, has a gap that is 0.06 eV wider. In the rougher runs, an opposed order at +0.4 meV per Ce has a gap in r²SCAN+U that is 0.25 eV wider than parallel spins'. The list leaves out further states, from +0.4 up.", "An order of the f orbitals strains the crystal by up to 0.3% and shifts atoms by up to 0.01 Å, which is averaged out in the structure that is given.", "The electrons with a U may settle in several states, and this is the lowest that a search found in this cell. The orbitals with a U have less symmetry than the starting structure, and the atoms were free to follow. The moment on Ce is the spin alone, without the orbital moment, which opposes the spin and is usually larger. A run that starts from free atoms' orbitals, with high parallel spins, ends instead in a metal. That lies 157 meV per atom above the lowest state that a search of the orbitals finds, with both on a starting guess that a learned potential had relaxed and DFT hadn't."]}}